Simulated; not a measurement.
{"formula": "HfSnSi2O7", "space_group": "C2", "property": "Seebeck coefficient against doping and temperature", "of": {"carriers": "holes"}, "method": {"name": "Boltzmann equation at a constant relaxation time, on r²SCAN's bands with spin–orbit coupling", "program": "The DFT code and BoltzTraP2 26.3.1", "known_error": "In our only tests with gaps over 1 eV in r²SCAN, on three oxides and TiCoSb, whose gaps reach 2.2 eV, it fell short of all 14 measured coefficients, typically by a third."}, "notes": ["BoltzTraP2 interpolated the bands from 282 k-points that symmetry leaves distinct, and misses further points near the edges by about 1 meV.", "Each mass is that of one parabolic band with as many holes and the same conductivity or Seebeck coefficient.", "The values without an axis are for grains of all orientations side by side. In so low a symmetry the axes are the conductivity's principal ones, which are found anew at each doping and temperature.", "While one sign of carrier conducts, the coefficient depends on how the relaxation time changes with energy, and not on its length. The second set of values has scattering in proportion to the density of states, which in doped crystals missed measurements by more, nearly always falling short, and sometimes had the wrong sign.", "Doping only moves the Fermi level in the static crystal's bands, which is crude at 10²¹ per cm³. Phonon drag and polarons are left out, and whether the crystal can be so doped or so heated isn't calculated.", "The remaining notes are on the crystal's structure and ground state.", "The gap in r²SCAN is typically 20 to 30% too narrow, by our tests."], "caution": "Some of these results are doubtful; see the notes after them.", "values": {"net_doping_per_cm3": [1e+18, 1e+19, 1e+20, 1e+21], "seebeck_coefficient_microvolt_per_K": {"300 K": [673, 475, 281, 112], "600 K": [760, 561, 364, 174], "900 K": [797, 598, 400, 204]}, "seebeck_coefficient_with_scattering_by_density_of_states_microvolt_per_K": {"300 K": [602, 404, 216, 67], "600 K": [704, 506, 310, 131], "900 K": [767, 568, 372, 186]}, "seebeck_coefficient_by_axis_microvolt_per_K": {"best conducting": {"300 K": [668, 470, 276, 108], "600 K": [753, 555, 358, 168], "900 K": [790, 592, 394, 197]}, "second": {"300 K": [684, 486, 291, 118], "600 K": [767, 569, 371, 179], "900 K": [801, 603, 405, 207]}, "third": {"300 K": [683, 486, 295, 130], "600 K": [791, 593, 396, 209], "900 K": [837, 638, 440, 245]}}, "conductivity_over_relaxation_time_1e18_per_ohm_m_s": {"300 K": [0.012, 0.11, 1.1, 10], "600 K": [0.0093, 0.093, 0.92, 8.5], "900 K": [0.0077, 0.077, 0.76, 7.1]}, "conductivity_over_relaxation_time_by_axis_1e18_per_ohm_m_s": {"best conducting": {"300 K": [0.023, 0.23, 2.2, 19], "600 K": [0.018, 0.18, 1.7, 16], "900 K": [0.014, 0.14, 1.4, 13]}, "second": {"300 K": [0.01, 0.1, 1.0, 9.7], "600 K": [0.0089, 0.089, 0.89, 8.3], "900 K": [0.0076, 0.076, 0.75, 7.1]}, "third": {"300 K": [0.0015, 0.015, 0.15, 1.5], "600 K": [0.0014, 0.014, 0.14, 1.4], "900 K": [0.0014, 0.014, 0.14, 1.4]}}, "fermi_level_below_the_valence_band_top_eV": {"300 K": [-0.14, -0.08, -0.01, 0.08], "600 K": [-0.33, -0.22, -0.09, 0.04], "900 K": [-0.56, -0.38, -0.2, 0.0]}, "conductivity_mass_in_electron_masses": {"300 K": [2.4, 2.5, 2.5, 2.8], "600 K": [3.0, 3.0, 3.0, 3.3], "900 K": [3.7, 3.7, 3.7, 4.0]}, "seebeck_mass_in_electron_masses": {"300 K": [4.0, 4.0, 4.1, 4.1], "600 K": [3.9, 3.9, 3.9, 3.8], "900 K": [3.5, 3.5, 3.5, 3.3]}, "highest_power_factor_over_relaxation_time_1e10_W_per_m_K2_s": {"300 K": 13, "600 K": 26, "900 K": 29}, "doping_at_that_power_factor_per_cm3": {"300 K": 6e+20, "600 K": 1e+21, "900 K": 1e+21}, "seebeck_coefficient_at_that_power_factor_microvolt_per_K": {"300 K": 150, "600 K": 174, "900 K": 204}, "gap_of_these_bands_eV": 3.39}, "structure": {"cell": {"a": 7.013, "b": 8.667, "c": 4.661, "beta": 100.49}, "sites": [["Hf", "2a", 0, 0, 0], ["Sn", "2a", 0, 0.3931, 0], ["Si", "4c", 0.2111, 0.6812, 0.428], ["O", "2b", 0, 0.6268, 0.5], ["O", "4c", 0.1373, 0.1926, 0.2632], ["O", "4c", 0.1808, 0.8404, 0.2381], ["O", "4c", 0.2081, 0.0447, 0.7575]], "relaxed_in": "r²SCAN", "starting_structure": "a calculated one from the Open Quantum Materials Database"}, "ground_state": {"method": "r²SCAN", "program": "dft", "energy_above_hull_meV_per_atom": 97, "magnetic_order": "none"}, "notes_on_the_results": {"notes": ["The bands have a gap of 3.39 eV, against a gap of 3.43 eV without spin–orbit coupling.", "Within 0.3 eV of their top, the valence bands have maxima at the zone-boundary point k = (0, 0, 0.5) (one valley). Here k is in the reciprocal axes of the conventional cell. Valleys with a barrier of under 15 meV between them count as one.", "The highest power factor is sought among the dopings of 10¹⁷ to 10²¹ per cm³ that give the coefficient the carriers' own sign, and leave the Fermi level within 0.5 eV of the gap. At 600 and 900 K it is still rising at one of those limits."]}, "run_times": {"this_property": ["r²SCAN+SOC single point with band energies, 3 runs (11 atoms, 75 k-points): from 10 s (bands at 89 k-points) to 65 s (bands at 200 k-points) on 16 vCPUs, summing to 92 s.", "BoltzTraP2, band interpolation and Boltzmann transport (11 atoms, 6 bands, 282 irreducible k-points): 4 s on 4 vCPUs (AMD EPYC).", "BoltzTraP2, band interpolation and search for valleys (11 atoms, 6 bands, 282 irreducible k-points): 2 s on 4 vCPUs (AMD EPYC).", "Together these used 25 vCPU-minutes."]}}